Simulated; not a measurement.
{"formula": "KMnTiCl6", "space_group": "C2/c", "property": "magnetic ground state among collinear orders", "method": {"name": "r²SCAN+U+rVV10 (U = 1.7 eV on Mn and 1.4 eV on Ti)", "program": "dft", "known_error": "On oxides and halides with a U in our tests, it told rightly whether a magnet has a net moment or is an antiferromagnet in 158 of 184, missed measured ordered moments by 0.3 μB on average, and gave an order to 10 of 11 that really have none. Its competing phases and elements may have used any of our builds. Put on one zero, their energies agreed within 0.13 meV per atom in nine of ten, but about one magnetic run in fifty ended in another state."}, "notes": ["The moments are spins alone, and a site's is that within a sphere whose radius is about 0.4 of its atom's shortest bond.", "The crystal's structure is within 0.1 Å of space group P-31c.", "In our tests on five chlorides and bromides, the gap in r²SCAN with a U was up to 1.5 eV too narrow.", "With a U, an order of the d orbitals can distort a crystal far more than it really does."], "caution": "Some of these results are doubtful; see the notes after them.", "values": {"magnetic_order": "ferromagnetic", "kind_of_order_is_decided_in_this_method": false, "net_moment_μB_per_formula_unit": 6.0, "magnetisation_T": 0.29, "site_moments_μB": {"Mn": 4.48, "Ti": 0.85}, "list_of_orders": [{"order": "spins opposed in none of the Mn–Ti pairs at 3.73 Å, all at 3.77 Å and all at 6.65 Å", "energy_meV_per_magnetic_atom": -0.1}, {"order": "spins opposed in none of the Mn–Ti pairs at 3.73 Å, all at 3.77 Å and half at 6.65 Å", "energy_meV_per_magnetic_atom": 0.0}, {"order": "spins opposed in none of the Mn–Ti pairs at 3.73 Å, all at 3.77 Å and none at 6.65 Å", "energy_meV_per_magnetic_atom": 0.0}, {"order": "parallel spins", "energy_meV_per_magnetic_atom": 0}, {"order": "spins opposed in all of the Mn–Ti pairs at 3.73 Å, all at 3.77 Å and none at 6.65 Å", "energy_meV_per_magnetic_atom": 1.9}, {"order": "Mn opposed to Ti (spins opposed in all of the Mn–Ti pairs at 3.73 Å, all at 3.77 Å and all at 6.65 Å)", "energy_meV_per_magnetic_atom": 1.9}]}, "structure": {"cell": {"a": 6.489, "b": 11.209, "c": 13.303, "beta": 90.24}, "sites": [["K", "4a", 0, 0, 0], ["Mn", "4e", 0, 0.3293, 0.25], ["Ti", "4e", 0, 0.6657, 0.25], ["Cl", "8f", 0.1291, 0.4963, 0.8551], ["Cl", "8f", 0.176, 0.189, 0.8554], ["Cl", "8f", 0.1947, 0.1832, 0.3577]], "relaxed_in": "r²SCAN+U+rVV10 (U = 1.7 eV on Mn and 1.4 eV on Ti)", "starting_structure": "a calculated one from the Alexandria database"}, "ground_state": {"method": "r²SCAN+U+rVV10", "program": "dft", "energy_above_hull_meV_per_atom": 9}, "notes_on_the_results": {"notes": ["By their coarse meshes of k-points, the list's energies can be several meV off.", "The crystal's relaxation began in space group P-31c with 18 atoms in the primitive cell, and didn't keep that symmetry.", "The magnetic order is undecided, since the lowest states are too close to rank with confidence. One of them has opposed spins and no net moment, and the values are for another.", "This is the lowest state found from 18 collinear starts. The list's distances and energies, per Mn or Ti atom, are from rougher runs with fewer k-points, on the structure relaxed from parallel spins. The differences below zero are too small for those runs to tell, and the lowest had no final run. In the rougher runs, an opposed order at +0.8 meV per Mn or Ti atom has a gap in r²SCAN+U+rVV10 that is 0.17 eV wider than parallel spins'. The list leaves out further states, from 0.0 up.", "The electrons with a U may settle in several states, and this is the lowest that a search found in this cell. The orbitals with a U have less symmetry than the starting structure, and the atoms were free to follow."]}}